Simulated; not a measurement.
{"formula": "Y2W3O12", "space_group": "Pbcn", "property": "a calculation that gave no result", "of": {"calculation": "the vibrations' shifts with pressure"}, "method": {"name": "the vibrations' shifts with pressure, for the crystal as relaxed in r²SCAN", "program": "dft"}, "notes": ["The remaining notes are on the crystal's structure and ground state.", "A real form can lie above another if it is made at high pressure or temperature. DFT can also misrank two forms, as r²SCAN puts rutile above anatase, and hcp Co above bcc.", "In a wide-gap oxide of Ti, V, Nb, Ta, Mo or W, the gap in r²SCAN is typically 0 to 15% below the measured edge of absorption, by our tests."], "caution": "The crystal's structure or ground state is in some doubt; see the notes after the results.", "structure": {"cell": {"a": 14.05, "b": 10.05, "c": 10.158}, "sites": [["Y", "8d", 0.1179, 0.2508, 0.032], ["W", "4c", 0, 0.5256, 0.25], ["W", "8d", 0.143, 0.1085, 0.3844], ["O", "8d", 0.0329, 0.1802, 0.431], ["O", "8d", 0.0616, 0.3727, 0.8646], ["O", "8d", 0.0831, 0.4232, 0.1662], ["O", "8d", 0.139, 0.0658, 0.9121], ["O", "8d", 0.1627, 0.1394, 0.2145], ["O", "8d", 0.236, 0.18, 0.4794]], "relaxed_in": "r²SCAN", "starting_structure": "a calculated one from the Materials Project"}, "ground_state": {"method": "r²SCAN", "program": "dft", "energy_above_hull_meV_per_atom": 17, "magnetic_order": "none"}, "notes_on_the_results": {"notes": ["No shifts with pressure are given, since the structure rearranges, with atoms moving by up to 0.12 Å.", "The remaining notes are on the crystal's structure and ground state.", "The crystal lies 17 meV per atom above another structure of this formula, one built by analogy in space group C2/c."]}, "run_times": {"this_calculation": ["r²SCAN relaxation in a fixed cell, 8 runs (68 atoms, 36 k-points): from 64 s (3 steps) to 2.3 min (5 steps) on 16 vCPUs (AMD EPYC), summing to 13 min."]}}